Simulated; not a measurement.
{"formula": "TaNbMnFe", "space_group": "F-43m", "property": "magnetocrystalline anisotropy and orbital moments", "method": {"name": "r²SCAN with spin–orbit coupling, in the projected form, by second variation, summed by tetrahedra", "program": "dft", "known_error": "On 20 ferromagnetic metals in our tests, given their measured structures and orders, it had the measured easy direction for 16 and the anisotropy constant within a factor of two for 10, but another order can reverse its sign. r²SCAN has no unique form for spins that can tilt. On 60 random magnets with small cells, in the DFT code but with smearing, older PAW data and coarser k-meshes, the spin–orbit part in its multicollinear form, which we trust less, differed from the projected form's by a median of 21%, and had the other sign for 6. In the projected form, second variation came within 10% of self-consistent runs for 56 of the 58 of those that had both."}, "notes": ["With so heavy an element, second variation can be a third off a self-consistent result.", "The anisotropy is for 0 K, and includes the dipolar energy. We haven't tested the orbital moments against measurements.", "The remaining notes are on the crystal's structure and ground state.", "r²SCAN puts the magnetic metals Cr, Fe and Co too low in energy beside many of their compounds, so one that has been made can seem unstable, most of all where that element is among its competing phases.", "r²SCAN can give a metal moments that are too large, or that the real one lacks, and can choose the wrong order."], "values": {"anisotropy_constant_MJ_per_m3": 1.87, "anisotropy_energy_meV_per_magnetic_atom": 0.67, "easy_axis": "c", "direction_is_clear_of_the_k_point_error": true, "orbital_moments_μB": {"spins along c": {"Mn": -0.004, "Fe": 0.037}, "spins along a": {"Mn": -0.003, "Fe": 0.038}}}, "structure": {"cell": {"a": 6.113}, "sites": [["Ta", "4a", 0, 0, 0], ["Nb", "4b", 0.5, 0.5, 0.5], ["Mn", "4c", 0.25, 0.25, 0.25], ["Fe", "4d", 0.75, 0.75, 0.75]], "relaxed_in": "r²SCAN", "starting_structure": "a calculated one from the Alexandria database"}, "ground_state": {"method": "r²SCAN", "program": "dft", "energy_above_hull_meV_per_atom": 87, "magnetic_order": "antiferromagnetic"}, "notes_on_the_results": {"notes": ["In the calculated order, spins are opposed in 2/3 of the Fe–Fe pairs at 4.32 Å and in none at 6.11 Å. The real crystal's pattern can be another.", "Spin–orbit coupling is added to the collinear state by second variation. In r²SCAN the spin moments within atomic spheres are Mn ±0.20, Fe ±1.65 μB.", "The easy axis is c. Spins at right angles to it, along a, cost 0.67 meV per magnetic atom more, so K = 1.87 MJ/m³, to within about 0.11 from the k-points and how they are summed. The order has less symmetry than the crystal, and this is for the domain whose spins are reversed by the shortest step along [011] and kept by that along [110].", "In meV per magnetic atom, the energy along a less that along c is made of +0.65 from spin–orbit coupling in second variation with smearing, +0.03 from removing the smearing and −0.01 from the dipolar fields between the atoms (without a sample's shape). Half the change in each element's spin–orbit energy is Ta +0.65, Nb +0.15, Mn −0.13, Fe −0.07. That splits what two elements cause together equally between them, and would add up to the first part if second order were exact.", "Orbital moments are means over a site's atoms, projected on orthogonalised (Löwdin) atomic orbitals, in second variation, and positive where parallel to the atom's spin.", "The dipolar part is summed over the spin density of the run without spin–orbit coupling. It leaves out each atom's field on itself, taking an atom to be all the points that lie nearest to it.", "In its projected form, r²SCAN sees the spin density only along the direction that is being tested, so a tilt of the spins away from that direction has no exchange field.", "The finest k-mesh has 3,456 points. The directions' energies are summed on it by tetrahedra, which have no smearing but converge more slowly with the k-mesh. The density, the spin and orbital moments and the elements' shares have a Gaussian smearing of 0.1 eV. The PAW data and the cutoff, of 561 eV, are the defaults of the DFT code."]}, "run_times": {"this_property": ["r²SCAN single point (8 atoms, 432 k-points, spin-polarised): 52 s on 4 vCPUs (Intel Xeon).", "NumPy and SciPy, dipolar sum over the spin density: 5 s on 4 vCPUs (Intel Xeon).", "r²SCAN single point with force-theorem magnetic anisotropy, continued from the converged state (8 atoms, 432 k-points, 3,456-point k-mesh for the non-self-consistent bands, spin-polarised): 6.4 min on 4 vCPUs (Intel Xeon).", "Together these used 29 vCPU-minutes."]}}